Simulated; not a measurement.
{"formula": "Bi2O(SO4)2", "space_group": "P-1", "property": "orbital make-up of the electronic states", "method": {"name": "r²SCAN, with Löwdin's projections of the states", "program": "our DFT code", "known_error": "In our tests on 61 crystals, our DFT code and VASP agreed within 0.05 eV on a centre and 1 point on a share nine times in ten, but another choice of orbitals often changes a share by 10 to 60% of itself, and typically moves a centre by 0.1 eV, or by 0.3 for an early metal's d and 0.7 for a metal's p."}, "notes": ["Our DFT code projects the states on free atoms' orbitals, made orthogonal by Löwdin's method, and our own script averages over energy, so counts and shares are approximate.", "A shell's centre is the mean energy of the middle 80% of its filled states, over all its element's atoms, and its marks are the means around their 10% and 90% points. Its count includes its share of the bonds, so a formally empty shell has one too.", "What a shell has below the lowest energy that is counted, as in the 2s bands of N, O and F, is left out, so its count can be short.", "Energies are from the valence-band top, and states are counted down to −12 eV, or −17 for Bi 6s. A shell may have gaps between its marks, so its centre is a mean and needn't be a level. Weight in a distant band can pull a mark far out, and the centre too.", "The shares of the highest filled and the lowest empty state are means over any states that are degenerate with them. Those within 0.3 eV can differ, since a flatter band nearby can outweigh that state.", "The rest of the states lies in shells that aren't named, such as most elements' outer s, or in no orbital, as between the atoms.", "These states are calculated without spin–orbit coupling, which would split Bi 6p.", "The remaining notes are on the crystal's structure and ground state.", "With spin–orbit coupling a gap in r²SCAN is usually too narrow, so it needn't be nearer the real one than the gap without."], "caution": "The crystal's structure or ground state is in some doubt; see the notes after the results.", "structure": {"cell": {"a": 6.752, "b": 11.268, "c": 14.283, "alpha": 79.68, "beta": 88.19, "gamma": 89.53}, "sites": [["Bi", "2i", 0.1561, 0.0062, 0.3629], ["Bi", "2i", 0.1679, 0.4571, 0.8447], ["Bi", "2i", 0.2242, 0.1359, 0.8696], ["Bi", "2i", 0.2493, 0.3676, 0.6217], ["Bi", "2i", 0.321, 0.2688, 0.0888], ["Bi", "2i", 0.3195, 0.7034, 0.6257], ["S", "2i", 0.1844, 0.8133, 0.8141], ["S", "2i", 0.2005, 0.314, 0.3298], ["S", "2i", 0.2562, 0.6675, 0.401], ["S", "2i", 0.263, 0.9462, 0.1152], ["S", "2i", 0.3176, 0.5728, 0.0793], ["S", "2i", 0.3354, 0.0822, 0.5839], ["O", "2i", 0.0215, 0.7765, 0.8841], ["O", "2i", 0.0411, 0.2915, 0.404], ["O", "2i", 0.0951, 0.5971, 0.3708], ["O", "2i", 0.1068, 0.8897, 0.0689], ["O", "2i", 0.1071, 0.8706, 0.7199], ["O", "2i", 0.1293, 0.3758, 0.2386], ["O", "2i", 0.1633, 0.6255, 0.1334], ["O", "2i", 0.1832, 0.7876, 0.4147], ["O", "2i", 0.1959, 0.0097, 0.5352], ["O", "2i", 0.1947, 0.3043, 0.7694], ["O", "2i", 0.1811, 0.9776, 0.206], ["O", "2i", 0.2153, 0.1269, 0.6594], ["O", "2i", 0.2266, 0.4677, 0.042], ["O", "2i", 0.2326, 0.2783, 0.9486], ["O", "2i", 0.2533, 0.5237, 0.6871], ["O", "2i", 0.2906, 0.1943, 0.3148], ["O", "2i", 0.2959, 0.703, 0.7941], ["O", "2i", 0.3245, 0.06, 0.0509], ["O", "2i", 0.3233, 0.8918, 0.8497], ["O", "2i", 0.327, 0.6018, 0.4952], ["O", "2i", 0.3646, 0.3808, 0.3634], ["O", "2i", 0.3842, 0.6607, 0.9955], ["O", "2i", 0.4159, 0.1832, 0.5157], ["O", "2i", 0.4225, 0.6781, 0.3308], ["O", "2i", 0.4301, 0.8624, 0.135], ["O", "2i", 0.4826, 0.5243, 0.1399], ["O", "2i", 0.4943, 1.0007, 0.6275]], "relaxed_in": "r²SCAN", "starting_structure": "a measured one from the Crystallography Open Database"}, "values": {"filled_shells": {"Bi 6s": {"electrons_per_atom": 1.8, "centre_eV": -7.77, "lower_mark_eV": -10.8, "upper_mark_eV": -1.2}, "Bi 6p": {"electrons_per_atom": 1.2, "centre_eV": -4.02, "lower_mark_eV": -8.0, "upper_mark_eV": -1.0}, "S 3p": {"electrons_per_atom": 1.2, "centre_eV": -6.19, "lower_mark_eV": -7.4, "upper_mark_eV": -3.8}, "O 2p": {"electrons_per_atom": 4.9, "centre_eV": -2.87, "lower_mark_eV": -7.2, "upper_mark_eV": -0.5}}, "shares_within_0.3_eV_of_the_valence_band_top_percent": {"O 2p": 87, "Bi 6s": 7, "Bi 6p": 4, "the rest": 2}, "shares_within_0.3_eV_of_the_conduction_band_bottom_percent": {"Bi 6p": 70, "O 2p": 9, "S 3p": 4, "the rest": 17}, "shares_of_the_highest_filled_state_percent": {"O 2p": 91, "Bi 6s": 5, "Bi 6p": 2, "the rest": 1}, "shares_of_the_lowest_empty_state_percent": {"Bi 6p": 69, "O 2p": 8, "S 3p": 4, "the rest": 18}}, "ground_state": {"method": "r²SCAN", "program": "our DFT code", "energy_above_hull_meV_per_atom": 0, "magnetic_order": "none"}, "notes_on_the_results": {"notes": ["The remaining notes are on the crystal's structure and ground state.", "The ground state's band edges weren't searched for again with spin–orbit coupling, so its gap with that may be too wide.", "Without spin–orbit coupling, a wide gap in r²SCAN of an oxide of Bi is typically within about 10% of the measured edge of absorption."]}, "run_times": {"this_property": ["Our DFT code, r²SCAN single point with density of states (78 atoms, 36 k-points, 180-point k-mesh for the density of states): 10 min on 16 vCPUs (AMD EPYC)."]}}